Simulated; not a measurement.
{"formula": "PbS", "space_group": "Fm-3m", "property": "point defect", "of": {"defect": "interstitial Mo"}, "method": {"name": "HSE06 supercell at one k-point, with the atoms relaxed from where r²SCAN+rVV10 left them after a search in PBEsol, and corrected for its size, with r²SCAN+rVV10's changes of energy in a larger supercell of 128 atoms", "program": "VASP 6.6.1, with our DFT code for the band gap and the permittivities, our DFT code for the step to the valence-band top, and pydefect 0.10.1 for the correction", "known_error": "Twelve levels of V to Ni in five semiconductors, none an oxide or halide, lay 0.2 eV too near the valence band on average and up to 0.75; those tests had no larger supercell, no relaxation in the hybrid and no 4d or 5d guest. This method failed a later check on impurities in Ge, which was that check's only host with a gap under 1 eV. It missed 9 of 19 measured levels, and we allowed at most a fifth. With each missed one put at a band edge, it was off by 31% of the gap on average, and a guess of mid-gap by 24%. That leaves out 11 more, which it hadn't settled or hadn't been run for. Any check of this hybrid's levels against measurement, here or in the notes, used r²SCAN's step from the supercell's highest filled level to the valence-band top. None was repeated with the hybrid's own step, which is used here. That step is calculated in our DFT code, and is taken to be the same in VASP."}, "notes": ["Charges from +6 to 0 were calculated, in a supercell of 54 atoms whose images lie 12.6 Å apart. There, at one mean-value k-point, away from Γ, VASP relaxed 22 defect structures with PBEsol, and then, with r²SCAN+rVV10, the best at each charge that the defect held. A relaxation stops, often at its first step in the second functional, once it is predicted to gain under 4 meV more in the first or 8 meV in the second, and that gain is counted. One that runs out of steps may have up to 50 meV left. The size correction (after Kumagai and Oba) uses a static permittivity of over 200.", "Where Mo has a partly filled d or f shell, its levels are less sure, since its starting structures and spins come from semilocal functionals, and a hybrid too can misplace such a shell.", "Each charge's spin was chosen at a k-point that splits degenerate levels, and in PBEsol unless another came close there, so a higher one may be the true one. Only its likeliest places were calculated, so a lower one may have been missed. Only the nearest neighbours are listed, so longer bonds may be left out.", "The remaining notes are on the crystal's structure and ground state.", "The ground state's two gaps alone don't show whether spin–orbit coupling has inverted the bands.", "Without spin–orbit coupling, the gap in r²SCAN+rVV10 of a compound of Pb, Bi or Po can be far wider than the real one, as it is in PbTe and Bi₂Te₃.", "With spin–orbit coupling a gap in r²SCAN+rVV10 is usually too narrow, unless the bands are inverted, so it needn't be nearer the real one than the gap without."], "structure": {"cell": {"a": 5.941}, "sites": [["Pb", "4a", 0, 0, 0], ["S", "4b", 0.5, 0.5, 0.5]], "relaxed_in": "r²SCAN+rVV10", "starting_structure": "a measured one from the Crystallography Open Database"}, "values": {"host_band_gap_eV": 0.81, "stable_charges": null, "transition_levels": [{"charges": "+4/+3", "above_valence_band_eV": 0.36, "below_conduction_band_eV": 0.45}, {"charges": "+3/+2", "above_valence_band_eV": 0.65, "below_conduction_band_eV": 0.15}, {"charges": "+2/+1", "above_valence_band_eV": null, "below_conduction_band_eV": null}, {"charges": "+1/0", "above_valence_band_eV": null, "below_conduction_band_eV": null}]}, "ground_state": {"method": "r²SCAN+rVV10", "program": "our DFT code", "energy_above_hull_meV_per_atom": 0, "magnetic_order": "none"}, "notes_on_the_results": {"notes": ["VASP then relaxed the perfect cell and eight of the defect's structures in HSE06, on the same lattice but without dispersion forces. The perfect cell's atoms hardly moved. The valence-band top is the perfect cell's highest level, moved by HSE06's own step from its k-point to the true top, and the gap of 0.8 eV is HSE06's by our DFT code. These values leave out spin–orbit coupling, which narrows the ground state's gap by 0.48 eV. The step from the perfect cell's highest filled level to the valence-band top is 0.40 eV, by two HSE06 runs in our DFT code on r²SCAN+rVV10's structures: the perfect supercell at its one k-point, and the crystal's own cell on a k-mesh. Having only one k-point shifts that level, usually downwards through the exact exchange, and counting the step from it cancels that error.", "With r²SCAN+rVV10, VASP also relaxed the states that are stable or nearly so in a larger supercell, of 128 atoms whose images lie 16.8 Å apart, and corrected them likewise. That changed their energies by +0.12 eV at +5, −0.05 eV at +4, +0.02 eV at +3, +0.08 eV at +2, +0.30 eV at +1 and +0.40 eV at 0. HSE06 wasn't run in that cell, and its energies at those charges are given the same changes.", "As the Fermi level rises through the gap, the defect's charge seems to go from +4 to +3, then +2, then +1, then 0. (+4/+3) lies 0.36 eV above the valence-band top and 0.45 eV below the conduction-band bottom. (+3/+2) lies 0.65 eV above the valence-band top and 0.15 eV below the conduction-band bottom. (+2/+1) isn't settled: at a charge of +1, a further electron may well be held like the one before it, but this method can't show by how much. (+1/0) isn't settled: at a charge of +1, a further electron may well be held like the one before it, but this method can't show by how much. It isn't known whether the defect can turn negative.", "At a charge of +4, with two unpaired electrons and 89% of the atoms' spin on one Mo, it has 4 S at 2.32 to 2.36 Å. At a charge of +3, with three unpaired electrons and 88% of the atoms' spin on one Mo, it has 4 S at 2.42 to 2.47 Å and 2 Pb at 2.87 Å. At a charge of +2, with four unpaired electrons and 84% of the atoms' spin on one Mo, it has 4 S at 2.47 to 2.52 Å and 2 Pb at 2.81 to 2.99 Å.", "The defect's own relaxation in HSE06 gained 0.07 eV at +6, 0.04 eV at +5, 0.02 eV at +4, 0.07 eV at +3, 0.04 eV at +2, 0.04 eV at +1 and 0.05 eV at 0.", "No figures are given for its capture of an electron at a charge of +4, since the runs don't settle how much energy the atoms then give to phonons.", "These further numbers aren't settled. By HSE06's own states, at +6, +5, +4, +3, +2, +1 and 0, (+2/+1) lies 0.29 eV inside the conduction band, and (+1/0) lies 0.53 eV inside the conduction band. The energy of so spread an electron depends on the cell. At its one k-point, the perfect crystal's lowest empty level lies 0.37 eV above the conduction-band bottom, and the electron gains up to 0.09 eV by exchange with itself."]}, "run_times": {"this_property": ["Our DFT code, r²SCAN single point, 2 runs (2 atoms): 3 s (6×6×6 k-mesh) and 3 s (9×9×9 k-mesh) on 4 vCPUs.", "Our DFT code, r²SCAN single point with band energies, 3 runs (2 atoms): from 2 s (432 k-points, bands at 12 k-points) to 4 s (7×7×7 k-mesh, bands at 4 k-points) on 4 vCPUs (AMD EPYC), summing to 10 s.", "Our DFT code, HSE06 single point with band energies (2 atoms, 7×7×7 k-mesh, bands at 1 k-point): 10 s on 16 vCPUs (AMD EPYC).", "Our DFT code, r²SCAN DFPT Γ-point phonons, permittivity and Born charges with their ground state (2 atoms, 9×9×9 k-mesh, further k-points of its own for the field's response): 24 s on 4 vCPUs (AMD EPYC).", "Our DFT code, r²SCAN DFPT Γ-point phonons with their ground state (2 atoms, 14×14×14 k-mesh): 8 s on 16 vCPUs (AMD EPYC).", "pydefect, finite-size charge corrections, 43 runs: 1 to 4 s each on 4 vCPUs, summing to 95 s.", "Our DFT code, HSE06 single point of the perfect supercell for the step to the valence-band top (54 atoms, 1 k-point): 13 s on 16 vCPUs (Intel Xeon).", "Our DFT code, HSE06 single point with band edges for the step to the valence-band top (2 atoms, 441 k-points): 5 s on 16 vCPUs (Intel Xeon).", "Its runs, timed or not, include those on the perfect crystal, and the semilocal search for the defect's structures."]}}